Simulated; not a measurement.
{"formula": "Sr2La6Cu3TiO16", "space_group": "Cmmm", "property": "magnetic ordering temperature, exchange couplings and magnons", "method": {"name": "r²SCAN linear response, with a classical Monte Carlo", "program": "The DFT code and UppASD 6.0.2", "known_error": "On insulators it came within a fifth of the measured ordering temperature for 10 of 16 in our first test, but within a quarter for only 3 of 11 in a second, where it gave 0.5 to 5 times the measured one."}, "notes": ["The spins are turned slightly, with all the electrons free to relax, and the energy is mapped on E = −Σ J e·e over pairs of unit vectors, so a positive J favours parallel spins.", "The magnons are from linear spin-wave theory without anisotropy.", "The response is on a k-mesh of 60 points, with 572 empty bands and a smearing of 0.05 eV.", "The response leaves out the U with which the crystal was relaxed.", "The Curie–Weiss temperature is much rougher than an ordering temperature, and can have the wrong sign where couplings compete.", "A coupling's neighbours are the number of such pairs that an atom of its first site has, on average.", "On Cu, r²SCAN's magnons are probably too high, as Sr₂CuO₂Cl₂'s are by over half.", "An element's sites are numbered as they come in the structure.", "The remaining notes are on the crystal's structure and ground state.", "In our tests on ten oxides and oxychlorides of divalent Cu, the gap in r²SCAN with a U missed measured ones by 0.4 eV on average, and was from 1.0 too narrow to 0.4 too wide.", "r²SCAN+U can choose the wrong magnetic order, or give one to a crystal that really has none."], "caution": "Some of these results are doubtful; see the notes after them.", "values": {"neel_temperature_K": 132, "mean_field_temperature_K": 420, "curie_weiss_temperature_K": -168, "model_keeps_the_order": true, "magnon_bandwidth_meV": 543, "fastest_magnon_speed_km_per_s": 73, "slowest_magnon_speed_km_per_s": 1.7, "mean_spins_with_what_they_induce_μB": {"Cu1": 0.6, "Cu2": 0.78}, "chief_couplings": [{"pair": "Cu1–Cu2", "distance_Å": 3.83, "neighbours": 4, "spins": "opposed", "J_meV": -26.5}, {"pair": "Cu1–Cu1", "distance_Å": 5.4, "neighbours": 2, "spins": "parallel", "J_meV": 13.0}, {"pair": "Cu2–Cu2", "distance_Å": 5.4, "neighbours": 2, "spins": "parallel", "J_meV": 2.4}, {"pair": "Cu2–Cu2", "distance_Å": 5.43, "neighbours": 1, "spins": "parallel", "J_meV": 18.9}, {"pair": "Cu2–Cu2", "distance_Å": 7.61, "neighbours": 2, "spins": "opposed", "J_meV": -3.6}]}, "structure": {"cell": {"a": 5.398, "b": 13.07, "c": 10.796}, "sites": [["Sr", "4i", 0, 0.1435, 0], ["La", "4j", 0, 0.1385, 0.5], ["La", "8n", 0, 0.36, 0.2561], ["Cu", "2c", 0.5, 0, 0.5], ["Cu", "4k", 0, 0, 0.2486], ["Ti", "2b", 0.5, 0, 0], ["O", "4i", 0, 0.3422, 0], ["O", "4j", 0, 0.3169, 0.5], ["O", "8n", 0, 0.1851, 0.259], ["O", "8o", 0.2494, 0, 0.375], ["O", "8o", 0.2543, 0, 0.1261]], "relaxed_in": "r²SCAN+U (U = 3 eV on Cu and 1.4 eV on Ti)", "starting_structure": "a calculated one from the Materials Project"}, "ground_state": {"method": "r²SCAN+U", "program": "dft", "energy_above_hull_meV_per_atom": 23, "magnetic_order": "antiferromagnetic"}, "notes_on_the_results": {"notes": ["In this calculation it is an insulator.", "All of one atom's couplings add up to: Cu1 +137, Cu2 +89.8 meV. In such a sum each counts as positive where it favours this order. The model fades them out between 7 and 14 Å, and each sum is of the faded ones, though the chief couplings are given whole. In the model, parallel spins lie 78 meV per spin above this order, with the structure held.", "In the model this order is stable against every small turn, so no spiral, canting or other order lies lower.", "In one direction its order has next to no stiffness, since its layers or chains are hardly coupled or since couplings cancel, and a lone layer or chain of such spins never quite orders. So the Monte Carlo's figure is only an estimate: the temperature at which the order spreads across the finite sample that was simulated, or across one of its layers. Whether and where the real crystal orders would depend on its anisotropy and on quantum fluctuations, which are left out.", "With the same couplings, quantum spins that all had one S would have mean-field and Curie–Weiss temperatures (S + 1)/S times as large as these classical ones. But the model's moments differ in size, and if the real spins do too, no such factor holds."]}, "run_times": {"this_property": ["r²SCAN single point (56 atoms, 24 k-points, spin-polarised, light settings): 53 s on 16 vCPUs (AMD EPYC).", "r²SCAN single point with exchange couplings (56 atoms, 60 k-points, spin-polarised): 33 min on 32 vCPUs (AMD EPYC).", "UppASD, classical Heisenberg Monte Carlo temperature scan with the model's ground state and spin waves (6 spins and 264 couplings per cell, supercells of some thousands of spins): 26 s on 16 vCPUs (AMD EPYC).", "Together these used 18 vCPU-hours."]}}